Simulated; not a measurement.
{"formula": "Ba6RhCuAu2", "space_group": "R3", "property": "relaxed structure and formation energy", "method": {"name": "r²SCAN", "program": "dft", "known_error": "On alloys and other crystals with few anions or none in our tests, it missed measured formation enthalpies by 0.05 eV per atom and volumes by 1.5% on average. Its competing phases and elements may have used any of our builds. Put on one zero, their energies agreed within 0.13 meV per atom in nine of ten, but about one magnetic run in fifty ended in another state."}, "notes": ["A learned potential took the relaxation's first steps, and DFT finished it. No distortion of lower symmetry was looked for, except any that an order of spins or orbitals brings, so the crystal may be unstable against one.", "The values with spin–orbit coupling rest on a further run, with no atom moved. All the others leave it out.", "The hull is built from a list of measured and predicted phases of these elements, in the same method. Most of those were relaxed by a learned potential and then loosely by DFT, which in a few left the potential's cell as it was.", "In our tests the cohesive energies of 22 transition metals missed by 0.4 eV per atom on average, and a compound carries its elements' errors in proportion.", "The states at the Fermi level are averaged over about 0.1 eV.", "A label such as Ba1 counts that element's sites, in the structure's order.", "The formation energy is relative to bcc Ba, fcc Rh, fcc Cu and fcc Au.", "Our list of phases has no other structure of this formula, so none was compared."], "structure": {"cell": {"a": 8.011, "c": 22.518}, "sites": [["Ba", "9b", 0.009, 0.6954, 0], ["Ba", "9b", 0.0237, 0.3447, 0.5067], ["Rh", "3a", 0, 0, 0.9165], ["Cu", "3a", 0, 0, 0.419], ["Au", "3a", 0, 0, 0.0964], ["Au", "3a", 0, 0, 0.5912]], "relaxed_in": "r²SCAN", "before_relaxation": {"source": "a calculated one from the Alexandria database", "space_group": "R3", "cell": {"a": 8.102, "c": 22.707}, "sites": [["Ba", "9b", 0.0091, 0.6939, 0], ["Ba", "9b", 0.0222, 0.3431, 0.5061], ["Rh", "3a", 0, 0, 0.9172], ["Cu", "3a", 0, 0, 0.4187], ["Au", "3a", 0, 0, 0.0957], ["Au", "3a", 0, 0, 0.5911]]}}, "values": {"formation_energy_eV_per_atom": -0.356, "energy_above_hull_meV_per_atom": 69, "cohesive_energy_eV_per_atom": 3.2, "band_gap_eV": 0.0, "states_at_fermi_level_per_eV_per_atom": 0.52, "unenhanced_sommerfeld_coefficient_mJ_per_K2_per_mol_of_atoms": 1.21, "density_g_per_cm3": 5.51, "volume_Å3_per_atom": 41.72, "magnetic_order": "none", "formation_energy_with_spin_orbit_eV_per_atom": -0.349, "band_gap_with_spin_orbit_eV": 0.0, "states_at_fermi_level_with_spin_orbit_per_eV_per_atom": 0.53, "dimensions_of_bonding": 3, "is_polar": true, "nearest_neighbours_Å": {"Ba–Rh": 3.06, "Ba–Au": 3.28, "Ba–Cu": 3.32}, "neighbours": {"Ba1": "1 Rh at 3.11 Å, 2 Au at 3.29 and 3.30 Å and 1 Cu at 3.33 Å", "Ba2": "1 Rh at 3.06 Å, 2 Au at 3.28 and 3.31 Å and 1 Cu at 3.32 Å", "Rh": "6 Ba (3 at 3.06 and 3 at 3.11 Å) [octahedron]", "Cu": "6 Ba (3 at 3.32 and 3 at 3.33 Å) [octahedron]", "Au1": "6 Ba (3 at 3.29 and 3 at 3.31 Å) [octahedron, angles 81 to 95°]", "Au2": "6 Ba (3 at 3.28 and 3 at 3.30 Å) [octahedron, angles 83 to 96°]"}, "shortest_distances_of_other_pairs_Å": {"Cu–Au": 3.88}, "lowest_mixture_of_other_formulas": [{"formula": "Ba6RhAu2", "space_group": "P2_1/c", "share_of_atoms": 0.9, "formation_energy_eV_per_atom": -0.472, "structure_is_from": "OQMD"}, {"formula": "Cu", "share_of_atoms": 0.1}], "energy_above_that_mixture_meV_per_atom": 69}, "notes_on_the_results": {"notes": ["No lower state came from starting with parallel spins."]}, "run_times": {"relaxation_and_ground_state": ["The learned potential PET-MAD, first guess at the structure, which DFT may not use (10 atoms): 18 s on 4 vCPUs (AMD EPYC).", "r²SCAN single point, 2 runs (10 atoms): 17 s (98 k-points, light settings) and 39 s (25 k-points, spin-polarised) on 4 vCPUs (AMD EPYC).", "r²SCAN single point, 2 runs (10 atoms, 98 k-points, spin-polarised, light settings): 15 s each on 16 vCPUs (AMD EPYC).", "r²SCAN relaxation, 2 runs (10 atoms): 21 s (6×6×6 k-mesh, 2 steps) and 29 s (100 k-points, 6 steps) on 16 vCPUs (AMD EPYC).", "r²SCAN single point with band energies (10 atoms, 5×5×5 k-mesh, bands at 90 k-points): 26 s on 16 vCPUs (AMD EPYC).", "r²SCAN single point with density of states (10 atoms, 4×4×4 k-mesh, 8×8×8 k-mesh for the density of states): 17 s on 16 vCPUs (AMD EPYC).", "r²SCAN+SOC single point with density of states (10 atoms, 4×4×4 k-mesh, 8×8×8 k-mesh for the density of states): 59 s on 16 vCPUs (AMD EPYC).", "Together these used 53 vCPU-minutes."]}}